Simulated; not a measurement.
{"formula": "ZrPtGa", "space_group": "P-62c", "property": "vacancy", "of": {"defect": "Pt vacancy", "site": ["Pt", "2b", 0, 0, 0.25], "charge": 0}, "method": {"name": "r²SCAN supercell, relaxed in a fixed cell", "program": "dft", "known_error": "In 25 pure metals the vacancy's energy was 0.3 eV from the measured one on average and up to 1.1 eV off; no alloy or metallic compound was checked, and of magnetic compounds only two oxides, whose O vacancies were 0.3 and 0.9 eV too high."}, "notes": ["It is in a supercell of 54 atoms that repeats every 10.1 Å.", "In the compound the chemical potential of Pt is at most its element's, and wherever it is lower, the vacancy costs less by as much.", "An element's sites are numbered in the order in which the structure lists them.", "The values leave out spin–orbit coupling."], "structure": {"cell": {"a": 7.156, "c": 7.122}, "sites": [["Zr", "6h", 0.0219, 0.4087, 0.25], ["Pt", "2b", 0, 0, 0.25], ["Pt", "4f", "1/3", "2/3", 0.5316], ["Ga", "6g", 0.7332, 0, 0]], "relaxed_in": "r²SCAN", "starting_structure": "a calculated one from the Materials Project"}, "values": {"formation_energy_with_its_atom_put_in_its_element_eV": 2.98, "the_same_with_no_atom_moved_eV": 3.48, "element_as": "fcc Pt (space group Fm-3m)", "change_of_net_moment_muB": 0.0}, "ground_state": {"method": "r²SCAN", "program": "dft", "energy_above_hull_meV_per_atom": 0, "magnetic_order": "none"}, "notes_on_the_results": {"notes": ["Of the sites that DFT relaxed, the cheapest is Pt1.", "Relaxing moves the nearest atoms: 6 Ga by 0.18 Å inwards on average; 3 Zr by 0.18 Å outwards. The distances that shorten by 0.4 Å or more, to under 3.6 Å, are 3 Ga–Ga from 3.56 to 3.13 Å.", "A learned potential (PET-OMat) gave DFT its first guesses, and found no other low minimum by pushing the atoms around this vacancy. Also relaxed: Pt2, 0.52 eV higher (its largest move is Zr's 0.12 Å). That comparison is only on the relaxation's coarser k-points.", "The remaining notes are on the crystal's structure and ground state.", "Spin–orbit coupling takes the ground state's density of states at the Fermi level from 0.36 to 0.27 per eV per atom."]}, "run_times": {"this_property": ["The learned potential PET-OMat, relaxations of a supercell with a vacancy (53 atoms, 2 defect positions): 33 s on 16 vCPUs (AMD EPYC).", "r²SCAN relaxation in a fixed cell, 3 runs (3×3×3 k-mesh): from 27 s (53 atoms, 5 steps) to 43 s (53 atoms, 7 steps) on 16 vCPUs (AMD EPYC), summing to 1.8 min.", "r²SCAN single point, 8 runs: from 15 s (53 atoms, 3×3×3 k-mesh) to 3.5 min (53 atoms, 175 k-points) on 16 vCPUs, summing to 10 min.", "r²SCAN single point (18 atoms, 81 k-points): 47 s on 4 vCPUs (Intel Xeon).", "Together these used 3.4 vCPU-hours.", "Its runs, timed or not, include those on the perfect crystal, but not any shared ones behind its element's energy."]}}